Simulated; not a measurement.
{"series": "On bare rutile SnO₂(110), one Sn atom takes 1 of an anionic ligand", "what_changes": "the ligand", "about": "These values are gathered from the members' own records, and the series may have further members that aren't given here. A pair of members is compared in the methods that have both. The methods disagree on it if two put it in opposite orders, each by more than any stated margin, and it's otherwise too close to tell if one is within that margin. Signs are counted likewise. A percentage is null where the mean size is within the margin. Agreement between methods doesn't show that they're right.", "quantities": [{"quantity": "the energy to take up the last ligand from its acid, in eV", "methods_and_checks": ["A model of a step in thermal atomic layer etching. Materials and reagents are varied systematically, so this pair needn't be a known or workable etch. Each value is the energy of its equation's right side less the left, so a large positive one is a very unfavourable step. What isn't in square brackets is a gas. Each gas is the one written molecule, though some would condense or form dimers, as those of Al and Ga do strongly. Plane-wave PAW DFT, with no zero-point terms. Learned potentials proposed the structures, r²SCAN+rVV10 converged them, and any other method is a single point on those. RPBE has no dispersion term, so can put a state that dispersion binds, as it does a large adsorbed molecule, far too high. This sort missed our check against whether acetylacetone etches oxide powders continuously, a little or not at all, which tests only an order. Over 9 cases, the energy of an atom's whole removal from one flat face in r²SCAN+rVV10 put 7 of 20 like pairs (35%) in the measured order, where the mark was 75% and chance gives 50%. So these energies alone don't tell which oxides an acid etches. No other acid was tested. Split afterwards, 4 of 6 pairs of one valence were right, but only 3 of the other 14. The likely reason is that these energies lack the entropy of the gas that is used up, and so favour a metal that takes more ligands. With two or more ligands on the atom, one search alone can miss a far lower form. "], "members": [{"member": "CF₃COO", "note": "[surface] + CF₃COOH → [Sn with 1 CF₃COO, 1 H]. Its own record lists a doubt.", "r²SCAN+rVV10": -3.15, "HSE06-D3(BJ)": -3.02, "rev-vdW-DF2": -2.6, "RPBE": -1.61, "ωB97M-V": -3.26}, {"member": "CH₃COO", "note": "[surface] + CH₃COOH → [Sn with 1 CH₃COO, 1 H]. Its own record lists a doubt.", "r²SCAN+rVV10": -3.18, "HSE06-D3(BJ)": -3.07, "rev-vdW-DF2": -2.65, "RPBE": -1.68, "ωB97M-V": -3.3}, {"member": "HCOO", "note": "[surface] + HCOOH → [Sn with 1 HCOO, 1 H]. Its own record lists a doubt.", "r²SCAN+rVV10": -3.09, "HSE06-D3(BJ)": -2.96, "rev-vdW-DF2": -2.56, "RPBE": -1.67, "ωB97M-V": -3.19}, {"member": "Me₂amd", "note": "[surface] + H(Me₂amd) → [Sn with 1 Me₂amd, 1 H]. Me₂amd is N,N'-dimethylacetamidinate. By a learned potential, the surface with 1 Me₂amd on its Sn atom and 1 H on its O atoms is metastable by about 1.0 eV. Its own record lists a doubt.", "r²SCAN+rVV10": -3.48, "HSE06-D3(BJ)": -3.46, "rev-vdW-DF2": -2.95, "RPBE": -1.35}, {"member": "OCH₃", "note": "[surface] + CH₃OH → [Sn with 1 OCH₃, 1 H]. Its own record lists a doubt.", "r²SCAN+rVV10": -2.07, "HSE06-D3(BJ)": -2.0, "rev-vdW-DF2": -1.76, "RPBE": -0.99, "ωB97M-V": -2.11}, {"member": "OiPr", "note": "[surface] + iPrOH → [Sn with 1 OiPr, 1 H]. OiPr is isopropoxide. By a learned potential, the surface with 1 OiPr on its Sn atom and 1 H on its O atoms is metastable by about 1.8 eV. Its own record lists a doubt.", "r²SCAN+rVV10": -2.22, "HSE06-D3(BJ)": -2.18, "rev-vdW-DF2": -1.87, "RPBE": -0.72, "ωB97M-V": -2.27}, {"member": "SCH₃", "note": "[surface] + CH₃SH → [Sn with 1 SCH₃, 1 H]. Its own record lists a doubt.", "r²SCAN+rVV10": -2.3, "HSE06-D3(BJ)": -2.42, "rev-vdW-DF2": -2.01, "RPBE": -1.15}, {"member": "acac", "note": "[surface] + Hacac → [Sn with 1 acac, 1 H]. acac is acetylacetonate. Its own record lists a doubt.", "r²SCAN+rVV10": -3.22, "HSE06-D3(BJ)": -3.16, "rev-vdW-DF2": -2.56, "RPBE": -1.09, "ωB97M-V": -3.46}, {"member": "acnac", "note": "[surface] + Hacnac → [Sn with 1 acnac, 1 H]. acnac is 4-iminopent-2-en-2-olate. Its own record lists a doubt.", "r²SCAN+rVV10": -3.12, "HSE06-D3(BJ)": -3.1, "rev-vdW-DF2": -2.51, "RPBE": -0.99}, {"member": "dmae", "note": "[surface] + Hdmae → [Sn with 1 dmae, 1 H]. dmae is 2-dimethylaminoethoxide. By a learned potential, the surface with 1 dmae on its Sn atom and 1 H on its O atoms is metastable by about 1.0 eV. Its own record lists a doubt.", "r²SCAN+rVV10": -3.4, "HSE06-D3(BJ)": -3.28, "rev-vdW-DF2": -2.84, "RPBE": -1.05, "ωB97M-V": -3.55}, {"member": "hfac", "note": "[surface] + Hhfac → [Sn with 1 hfac, 1 H]. hfac is hexafluoroacetylacetonate. Its own record lists a doubt.", "r²SCAN+rVV10": -3.24, "HSE06-D3(BJ)": -3.05, "rev-vdW-DF2": -2.51, "RPBE": -0.92, "ωB97M-V": -3.42}, {"member": "tfac", "note": "[surface] + Htfac → [Sn with 1 tfac, 1 H]. tfac is trifluoroacetylacetonate. Its own record lists a doubt.", "r²SCAN+rVV10": -3.19, "HSE06-D3(BJ)": -3.07, "rev-vdW-DF2": -2.48, "RPBE": -0.94, "ωB97M-V": -3.41}], "agreement": {"margin": 0.03, "all methods but RPBE": {"on_each_member's_sign": {"agree": 12, "disagree": 0}, "on_each_pair's_order": {"agree": 48, "disagree": 11, "too_close_to_tell": 7}}, "all methods": {"on_each_member's_sign": {"agree": 12, "disagree": 0}, "on_each_pair's_order": {"agree": 30, "disagree": 29, "too_close_to_tell": 7}}, "HSE06-D3(BJ) against r²SCAN+rVV10": {"on_each_member's_sign": {"agree": 12, "disagree": 0}, "on_each_pair's_order": {"agree": 54, "disagree": 1, "too_close_to_tell": 11}, "mean_difference": 0.0742, "mean_absolute_difference_as_percent_of_the_mean_size": 3.2, "mean_absolute_difference_in_changes_between_members_as_percent_of_their_mean_size": 17.2}, "rev-vdW-DF2 against r²SCAN+rVV10": {"on_each_member's_sign": {"agree": 12, "disagree": 0}, "on_each_pair's_order": {"agree": 49, "disagree": 7, "too_close_to_tell": 10}, "mean_difference": 0.53, "mean_absolute_difference_as_percent_of_the_mean_size": 17.8, "mean_absolute_difference_in_changes_between_members_as_percent_of_their_mean_size": 33.1}, "ωB97M-V against r²SCAN+rVV10": {"on_each_member's_sign": {"agree": 9, "disagree": 0}, "on_each_pair's_order": {"agree": 31, "disagree": 0, "too_close_to_tell": 5}, "mean_difference": -0.134, "mean_absolute_difference_as_percent_of_the_mean_size": 4.5, "mean_absolute_difference_in_changes_between_members_as_percent_of_their_mean_size": 17.4}, "RPBE against r²SCAN+rVV10": {"on_each_member's_sign": {"agree": 12, "disagree": 0}, "on_each_pair's_order": {"agree": 31, "disagree": 26, "too_close_to_tell": 9}, "mean_difference": 1.79, "mean_absolute_difference_as_percent_of_the_mean_size": 60.3, "mean_absolute_difference_in_changes_between_members_as_percent_of_their_mean_size": 107.0}}}]}